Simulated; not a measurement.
{"formula": "Bi3AsS6", "space_group": "P2_1/m", "property": "electronic permittivity and Born charges", "method": {"name": "HSE06 perturbation theory, with the ions held, on the structure from r²SCAN+rVV10", "program": "dft", "known_error": "In our tests of HSE06 on 19 crystals without moments, the electronic permittivity was typically 2% from the measured one, and at worst 35% too low."}, "notes": ["Those differ slightly, which adds to the error of any difference between the runs, and can by itself fail a check.", "The remaining notes are on the crystal's structure and ground state.", "The ground state's two gaps alone don't show whether spin–orbit coupling has inverted the bands.", "Without spin–orbit coupling, the gap in r²SCAN+rVV10 of a compound of Pb, Bi or Po can be far wider than the real one, as it is in PbTe and Bi₂Te₃."], "caution": "Some of these results are doubtful; see the notes after them.", "values": {"electronic_permittivity": null, "refractive_index": null, "principal_refractive_indices": null, "birefringence": null, "reflectance_below_the_gap": null, "electronic_polarisability_Å3_per_formula_unit": null, "electronic_permittivity_tensor": null, "born_charges_e": null}, "structure": {"cell": {"a": 11.838, "b": 3.875, "c": 11.789, "beta": 108.04}, "sites": [["Bi", "2e", 0.0411, 0.25, 0.3344], ["Bi", "2e", 0.4315, 0.25, 0.8499], ["Bi", "2e", 0.6553, 0.25, 0.5718], ["As", "2e", 0.8092, 0.25, 0.0406], ["S", "2e", 0.0577, 0.25, 0.8986], ["S", "2e", 0.2282, 0.25, 0.2622], ["S", "2e", 0.3945, 0.25, 0.0667], ["S", "2e", 0.4352, 0.25, 0.6079], ["S", "2e", 0.7528, 0.25, 0.2061], ["S", "2e", 0.8723, 0.25, 0.5096]], "relaxed_in": "r²SCAN+rVV10", "starting_structure": "a calculated one from the Alexandria database"}, "ground_state": {"method": "r²SCAN+rVV10", "program": "dft", "energy_above_hull_meV_per_atom": 71, "magnetic_order": "none"}, "notes_on_the_results": {"notes": ["The numbers that follow are only as calculated, and are too unsure to count as results. The response to a field didn't converge with the k-points of our usual mesh, and no finer one was run.", "Electronic permittivity ε∞, with the ions held: 11.83 along b, and from 7.55 to 10.54 in the plane of a and c, with a mean of 9.97. Well below the gap and above the vibrations, the mean gives a refractive index of 3.158, and the birefringence is 0.691. Light that passes straight through the layers has indices of 2.762 and 3.439, which differ by 0.677.", "Born charges in e, as means over directions, with their range over an element's sites: Bi +4.19 to +5.11, As +3.60, S −3.50 to −2.24.", "Where the gap without exact exchange is narrow or closed, as it is here, HSE06's electronic permittivity can be far off.", "Spin–orbit coupling may invert the bands, and these values, which leave it out, could then be far off.", "The structure's stability wasn't tested in HSE06. In r²SCAN+rVV10 a vibration at Γ is imaginary, at 66i cm⁻¹."]}, "run_times": {"this_property": ["HSE06 single point (20 atoms, 18 k-points): 21 s on 16 vCPUs (AMD EPYC).", "HSE06 DFPT permittivity and Born charges with their ground state (20 atoms, 18 k-points): 30 min on 32 vCPUs (AMD EPYC).", "r²SCAN DFPT permittivity and Born charges with their ground state (20 atoms, 18 k-points): 8.7 min on 4 vCPUs (AMD EPYC 9R45).", "r²SCAN DFPT permittivity and Born charges with their ground state (20 atoms, 48 k-points, 144-point k-mesh for the density and further k-points of its own for the field's response): 2.7 min on 16 vCPUs (AMD EPYC).", "Together these used 17 vCPU-hours."]}}